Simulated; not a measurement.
{"formula": "Sr", "space_group": "Fm-3m", "property": "the elastic constants, and the bulk, shear and Young's moduli", "method": {"name": "small strains, starting from the crystal as relaxed in LAK", "program": "VASP 6.6.1", "run_in": "LAK", "as_run": ["VASP strained the relaxed crystal, in LAK."], "in_general": "The cell is strained slightly along each independent direction, its atoms are relaxed, and the elastic constants are read from the stresses, in the ground state's own method and magnetic order. The moduli are Hill's means for a dense polycrystal at 0 K. They say how a perfect crystal gives at first, and nothing of when it yields or breaks. Our DFT code, VASP or ABINIT gives the forces and stresses, and our own scripts fit the constants to them. Outside our DFT code they also relax the atoms, and they correct VASP's stress for its cutoff."}, "notes": ["VASP strained the relaxed crystal, in LAK."], "caution": "Some of these results are doubtful; see the notes after them.", "values": {"bulk_modulus_in_GPa": 12, "shear_modulus_in_GPa": 5, "Young's_modulus_in_GPa": 12}, "structure": {"cell": {"a": 6.116}, "sites": [["Sr", "4a", 0, 0, 0]], "relaxed_in": "LAK", "starting_structure": "a measured one from the Crystallography Open Database"}, "notes_on_the_results": {"notes": ["Elastic constants in GPa (atoms relaxed under strains of about 2%): C₁₁ = 14.9, C₁₂ = 10.9, C₄₄ = 8.2.", "A polycrystal, by Hill's mean: bulk modulus 12.3 GPa, shear modulus 4.7 GPa, Young's modulus 12.4 GPa, Poisson's ratio 0.33. The crystal is so anisotropic that the mean is only a rough guide, since Reuss's and Voigt's bounds put the shear modulus between 3.7 and 5.7 GPa."]}, "run_times": {"this_calculation": ["The learned potential PET-OMat, finite-difference Hessian to precondition DFT's relaxation, 2 runs (1 atom): 1 s each on 4 vCPUs (Intel Xeon).", "VASP, LAK relaxation in a fixed cell for the elastic constants, 2 runs (1 atom, 19×19×19 k-mesh, 1 step): 2.9 to 3.8 min each on 16 vCPUs (AMD EPYC).", "Together these used 1.8 vCPU-hours."]}}